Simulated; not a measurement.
{"formula": "Rb2BaO2", "space_group": "P2_1/c", "property": "relaxed structure and formation energy", "method": {"name": "r²SCAN+rVV10", "program": "dft", "known_error": "On compounds with a large volume per atom in our tests, it missed measured formation enthalpies by 0.06 eV per atom and volumes by 1.7% on average. Its competing phases and elements may have used any of our builds. Put on one zero, their energies agreed within 0.13 meV per atom in nine of ten, but about one magnetic run in fifty ended in another state."}, "notes": ["A learned potential took the relaxation's first steps, and DFT finished it. No distortion of lower symmetry was looked for, except any that an order of spins or orbitals brings, so the crystal may be unstable against one.", "The hull is built from a list of measured and predicted phases of these elements, in the same method. Most of those were relaxed by a learned potential and then loosely by DFT, which in a few left the potential's cell as it was.", "A label such as Rb1 counts that element's sites, in the structure's order.", "The formation energy is relative to bcc Rb, bcc Ba and O₂ molecules.", "The gap in r²SCAN+rVV10 is typically 20 to 30% too narrow, by our tests."], "caution": "Some of these results are doubtful; see the notes after them.", "structure": {"cell": {"a": 9.797, "b": 7.301, "c": 7.023, "beta": 93.11}, "sites": [["Rb", "4e", 0.0119, 0.254, 0.0092], ["Rb", "4e", 0.3256, 0.6657, 0.45], ["Ba", "4e", 0.3602, 0.132, 0.3675], ["O", "4e", 0.15, 0.5292, 0.7442], ["O", "4e", 0.4499, 0.0772, 0.7135]], "relaxed_in": "r²SCAN+rVV10", "before_relaxation": {"source": "a calculated one from the Alexandria database", "space_group": "P2_1/c", "cell": {"a": 10.001, "b": 7.574, "c": 7.324, "beta": 94.37}, "sites": [["Rb", "4e", 0.0126, 0.2495, 0.0245], ["Rb", "4e", 0.3194, 0.6473, 0.4117], ["Ba", "4e", 0.364, 0.1129, 0.3523], ["O", "4e", 0.1512, 0.5477, 0.732], ["O", "4e", 0.4452, 0.1032, 0.6993]]}}, "values": {"formation_energy_eV_per_atom": -1.775, "energy_above_hull_meV_per_atom": 33, "cohesive_energy_eV_per_atom": 3.69, "band_gap_eV": 1.97, "gap_is_direct": true, "least_direct_gap_eV": 1.97, "density_g_per_cm3": 4.51, "volume_Å3_per_atom": 25.08, "magnetic_order": "none", "dimensions_of_bonding": 3, "is_polar": false, "nearest_neighbours_Å": {"Ba–O": 2.49, "Rb–O": 2.76}, "neighbours": {"Rb1": "4 O at 2.84 to 3.10 Å [RbO₄, with angles of 100 to 126°]", "Rb2": "5 O at 2.76 to 3.21 Å [distorted RbO₅ square pyramid; 1 more O at 3.70 Å]", "Ba": "4 O at 2.49 to 2.57 Å [BaO₄, with angles of 84 to 123°]", "O1": "1 Ba at 2.49 Å and 6 Rb at 2.84 to 3.12 Å", "O2": "3 Ba (1 at 2.50, 1 at 2.56 and 1 at 2.57 Å) and 3 Rb (1 at 2.76, 1 at 3.15 and 1 at 3.21 Å)"}, "shortest_distances_of_other_pairs_Å": {"Rb–Rb": 3.4, "Rb–Ba": 3.47, "Ba–Ba": 3.76}, "lowest_mixture_of_other_formulas": [{"formula": "Rb6BaO4", "space_group": "P6_3mc", "share_of_atoms": 0.733, "formation_energy_eV_per_atom": -1.436, "structure_is_by_analogy": true}, {"formula": "BaO", "space_group": "Fm-3m", "share_of_atoms": 0.267, "formation_energy_eV_per_atom": -2.831, "structure_is_from": "the Materials Project"}], "energy_above_that_mixture_meV_per_atom": 33}, "notes_on_the_results": {"notes": ["Through its 4 O, Ba shares an edge with 1 Ba, and corners with 4 Ba (Ba–O–Ba 99 to 152°). That count leaves out Rb.", "Learned potentials relaxed some other structures of this formula and put them higher, and DFT didn't calculate them, so one may still be lower.", "No moments survive from a start with parallel spins.", "The band gap is direct, at Γ."]}, "run_times": {"relaxation_and_ground_state": ["The learned potential PET-MAD, first guess at the structure, which DFT may not use (20 atoms): 14 s on 4 vCPUs (AMD EPYC).", "r²SCAN+rVV10 single point, 2 runs (20 atoms): 21 s (24 k-points, spin-polarised) and 41 s (90 k-points) on 4 vCPUs (Intel Xeon).", "r²SCAN+rVV10 relaxation (20 atoms, 24 k-points, 7 steps): 39 s on 4 vCPUs (Intel Xeon 6975P-C).", "r²SCAN+rVV10 single point with band energies, 2 runs (20 atoms, 24 k-points): 35 s (bands at 15 k-points) and 78 s (bands at 69 k-points) on 4 vCPUs (Intel Xeon Platinum 8259CL).", "Together these used 15 vCPU-minutes."]}}